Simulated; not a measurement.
{"formula": "NbAs", "space_group": "P-6m2", "property": "electric field gradients and quadrupole couplings", "method": {"name": "r²SCAN", "program": "dft", "known_error": "In our tests on 74 crystals, 83 quadrupole couplings of various elements lay typically 10% from the measured ones, and within 25% four times in five, though small ones can be far off."}, "notes": ["The gradients are for atoms at rest. Vzz is the tensor's principal value of largest size. A coupling is the size of eQVzz/h, for the isotope's tabulated quadrupole moment Q (Stone, IAEA, INDC(NDS)-0833, 2021)."], "caution": "Some of these results are doubtful; see the notes after them.", "structure": {"cell": {"a": 3.427, "c": 3.461}, "sites": [["Nb", "1a", 0, 0, 0], ["As", "1d", "1/3", "2/3", 0.5]], "relaxed_in": "r²SCAN", "starting_structure": "a calculated one from the Alexandria database"}, "values": {"sites": {"Nb": {"Vzz_1e21_V_per_m2": -0.7, "asymmetry": 0.0, "isotope": "93Nb", "quadrupole_coupling_size_MHz": 5.42, "highest_NQR_line_MHz": 0.903}, "As": {"Vzz_1e21_V_per_m2": -1.67, "asymmetry": 0.0, "Vzz_axis": "along c", "isotope": "75As", "quadrupole_coupling_size_MHz": 12.6, "highest_NQR_line_MHz": 6.28}}}, "ground_state": {"method": "r²SCAN", "program": "dft", "energy_above_hull_meV_per_atom": 6, "magnetic_order": "none"}, "notes_on_the_results": {"notes": ["By Löwdin's projections, As's p orbital along the axis of Vzz holds 1.24 electrons, and the two across it 1.20 each on average. These counts move charge from anions to cations, so they compare only between sites with like neighbours, and to about 0.03 electron. In our tests an imbalance of under 0.2 electron followed the gradient poorly.", "At Nb, a coarser mesh of k-points may change the gradient by up to a quarter, or by 0.04 × 10²¹ V/m² where it is small.", "The remaining notes are on the crystal's structure and ground state.", "The crystal lies 6 meV per atom above another structure of this formula, a measured one (COD 1537320) in space group I4_1md."]}, "run_times": {"this_property": ["r²SCAN single point with electric field gradients, 2 runs (2 atoms): 16 s (24×24×24 k-mesh) and 31 s (34,848 k-points) on 4 vCPUs (AMD EPYC).", "r²SCAN single point (2 atoms, 19×19×19 k-mesh): 11 s on 4 vCPUs (AMD EPYC).", "Together these used 3.9 vCPU-minutes."]}}